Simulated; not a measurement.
{"material": "amorphous Y₀.₈Zr₀.₂O₀.₉₇N₀.₄₂ on GaN", "family": "amorphous insulators on GaN and silicon carbide", "design": {"channel": "GaN", "host": "Y", "guest": "Zr", "share": 0.2, "nitrogen": 0.3}, "what": "one periodic stack of amorphous Y₀.₈Zr₀.₂O₀.₉₇N₀.₄₂ and GaN(0001), with two interfaces", "formula": "Ga120Y36Zr9H18N142O48", "method": "Quenched from the melt with the learned potential PET-MAD, and partly relaxed in r²SCAN with the channel's inner planes held. The barriers use this stack's line-up, HSE06 edges for the channel, and dielectric-dependent PBE0 edges for the vibrating glass. The channel is two mirrored halves, whose backs are capped with hydrogen and face each other across a gap.", "check_against_measurements": {"summary": "Barriers for holes were compared with 18 photoemission values from three groups, mostly of simple oxides on GaN. A change of insulator within one group's values was 0.63 eV off, against 1.03 eV for predicting no change, but among the metal oxides alone it was hardly better than predicting no change. Barriers for electrons failed the same check (1.6 eV off, no better than no change), and oxynitrides, the interface's own dipole and the other properties are unchecked.", "properties": {"barrier for holes": {"bar": "missed, with an error in a change of 0.63 eV, where 0.5 was allowed and predicting no change gives 1.03", "least_change_taken_as_resolved": "0.65 eV"}}, "failed": {"barrier for electrons": "an error in a change of 1.63 eV, against a bar of 0.50 and 1.60 for predicting no change"}}, "known_limit": "Against 12 measured cases on GaN and SiC, ten of this method's conduction edges were within about 0.8 eV, as often high as low. MgO's was about 3 eV too low, and that of an oxide of Al and Ti 1.5 eV too high. So a change in the barrier for electrons between insulators was no better than predicting none.", "caveats": ["By our own rule, a cell is partly crystallised if its cations' strongest Bragg peak is over half a perfect crystal's. Glassy ones have 0.15 to 0.4 of it, and some lie between.", "The hybrid's gaps of these glasses can miss those of real films by about 2 eV either way. Silica's is 9.9 eV against a measured 8.9 (Afanas'ev and Stesmans, 2000), and MgO's barriers on GaN are 2.3 eV for holes and 0.1 for electrons, against a measured 1.2 and 2.8 (Supardan and colleagues, 2019)."], "quench_ps": 13.8, "partly_crystallised": false, "strongest_bragg_peak_of_the_cations": 0.479, "barriers_ev": {"electrons": 1.426, "holes": -0.8}, "r2scan_gap_at_one_k_point_ev": 1.012, "largest_force_left_ev_angstrom": 0.104, "structure_from_learned_potential": {"lattice_angstrom": [[9.567, 5.524, 0.0], [-9.567, 5.524, 0.0], [0.0, 0.0, 48.319]], "sites_fractional": [["Ga", 0.9943, 0.5012, 0.5825], ["Ga", 0.1672, 0.8428, 0.5828], ["Ga", 0.9947, 0.0023, 0.5814], ["Ga", 0.1514, 0.3274, 0.5829], ["Ga", 0.3266, 0.6642, 0.5843], ["Ga", 0.3307, 0.1773, 0.5831], ["Ga", 0.4935, 0.4945, 0.5731], ["Ga", 0.6598, 0.8327, 0.5813], ["Ga", 0.4942, 0.0045, 0.582], ["Ga", 0.6644, 0.3407, 0.5783], ["Ga", 0.8317, 0.6681, 0.5721], ["Ga", 0.8216, 0.1575, 0.5809], ["N", 0.162, 0.6697, 0.5694], ["N", 0.3295, 0.0073, 0.5684], ["N", 0.1597, 0.1677, 0.5678], ["N", 0.3255, 0.4964, 0.5687], ["N", 0.4929, 0.8337, 0.5687], ["N", 0.4959, 0.3319, 0.5647], ["N", 0.6616, 0.6654, 0.567], ["N", 0.8268, 0.9945, 0.567], ["N", 0.6613, 0.1697, 0.5677], ["N", 0.8343, 0.5031, 0.5658], ["N", 0.9985, 0.8366, 0.5677], ["N", 0.9893, 0.3325, 0.5685], ["Ga", 0.1661, 0.6674, 0.5282], ["Ga", 0.3333, 0.0014, 0.5278], ["Ga", 0.1665, 0.1674, 0.5276], ["Ga", 0.3294, 0.4995, 0.5268], ["Ga", 0.4983, 0.8336, 0.5279], ["Ga", 0.4988, 0.3308, 0.5252], ["Ga", 0.6656, 0.6681, 0.5251], ["Ga", 0.8332, 0.9997, 0.5269], ["Ga", 0.6658, 0.1659, 0.5271], ["Ga", 0.8344, 0.4984, 0.5254], ["Ga", 0.0034, 0.8368, 0.5263], ["Ga", 0.9985, 0.333, 0.5276], ["N", 0.0, 0.5, 0.5137], ["N", 0.1667, 0.8333, 0.5137], ["N", 0.0, 0.0, 0.5137], ["N", 0.1667, 0.3333, 0.5137], ["N", 0.3333, 0.6667, 0.5137], ["N", 0.3333, 0.1667, 0.5137], ["N", 0.5, 0.5, 0.5137], ["N", 0.6667, 0.8333, 0.5137], ["N", 0.5, 0.0, 0.5137], ["N", 0.6667, 0.3333, 0.5137], ["N", 0.8333, 0.6667, 0.5137], ["N", 0.8333, 0.1667, 0.5137], ["Ga", 0.0, 0.5, 0.4732], ["Ga", 0.1667, 0.8333, 0.4732], ["Ga", 0.0, 0.0, 0.4732], ["Ga", 0.1667, 0.3333, 0.4732], ["Ga", 0.3333, 0.6667, 0.4732], ["Ga", 0.3333, 0.1667, 0.4732], ["Ga", 0.5, 0.5, 0.4732], ["Ga", 0.6667, 0.8333, 0.4732], ["Ga", 0.5, 0.0, 0.4732], ["Ga", 0.6667, 0.3333, 0.4732], ["Ga", 0.8333, 0.6667, 0.4732], ["Ga", 0.8333, 0.1667, 0.4732], ["N", 0.1667, 0.6667, 0.4599], ["N", 0.3333, 1.0, 0.4599], ["N", 0.1667, 0.1667, 0.4599], ["N", 0.3333, 0.5, 0.4599], ["N", 0.5, 0.8333, 0.4599], ["N", 0.5, 0.3333, 0.4599], ["N", 0.6667, 0.6667, 0.4599], ["N", 0.8333, 1.0, 0.4599], ["N", 0.6667, 0.1667, 0.4599], ["N", 0.8333, 0.5, 0.4599], ["N", 0.0, 0.8333, 0.4599], ["N", 1.0, 0.3333, 0.4599], ["Ga", 0.1667, 0.6667, 0.4194], ["Ga", 0.3333, 1.0, 0.4194], ["Ga", 0.1667, 0.1667, 0.4194], ["Ga", 0.3333, 0.5, 0.4194], ["Ga", 0.5, 0.8333, 0.4194], ["Ga", 0.5, 0.3333, 0.4194], ["Ga", 0.6667, 0.6667, 0.4194], ["Ga", 0.8333, 1.0, 0.4194], ["Ga", 0.6667, 0.1667, 0.4194], ["Ga", 0.8333, 0.5, 0.4194], ["Ga", 0.0, 0.8333, 0.4194], ["Ga", 1.0, 0.3333, 0.4194], ["N", 0.0, 0.5, 0.4062], ["N", 0.1667, 0.8333, 0.4062], ["N", 0.0, 0.0, 0.4062], ["N", 0.1667, 0.3333, 0.4062], ["N", 0.3333, 0.6667, 0.4062], ["N", 0.3333, 0.1667, 0.4062], ["N", 0.5, 0.5, 0.4062], ["N", 0.6667, 0.8333, 0.4062], ["N", 0.5, 0.0, 0.4062], ["N", 0.6667, 0.3333, 0.4062], ["N", 0.8333, 0.6667, 0.4062], ["N", 0.8333, 0.1667, 0.4062], ["Ga", 0.0, 0.5, 0.3657], ["Ga", 0.1667, 0.8333, 0.3657], ["Ga", 0.0, 0.0, 0.3657], ["Ga", 0.1667, 0.3333, 0.3657], ["Ga", 0.3333, 0.6667, 0.3657], ["Ga", 0.3333, 0.1667, 0.3657], ["Ga", 0.5, 0.5, 0.3657], ["Ga", 0.6667, 0.8333, 0.3657], ["Ga", 0.5, 0.0, 0.3657], ["Ga", 0.6667, 0.3333, 0.3657], ["Ga", 0.8333, 0.6667, 0.3657], ["Ga", 0.8333, 0.1667, 0.3657], ["N", 0.1667, 0.6667, 0.3524], ["N", 0.3333, 1.0, 0.3524], ["N", 0.1667, 0.1667, 0.3524], ["N", 0.3333, 0.5, 0.3524], ["N", 0.5, 0.8333, 0.3524], ["N", 0.5, 0.3333, 0.3524], ["N", 0.6667, 0.6667, 0.3524], ["N", 0.8333, 1.0, 0.3524], ["N", 0.6667, 0.1667, 0.3524], ["N", 0.8333, 0.5, 0.3524], ["N", 0.0, 0.8333, 0.3524], ["N", 1.0, 0.3333, 0.3524], ["H", 0.3333, 1.0, 0.3313], ["H", 0.1667, 0.1667, 0.3313], ["H", 0.3333, 0.5, 0.3313], ["H", 0.5, 0.8333, 0.3313], ["H", 0.6667, 0.6667, 0.3313], ["H", 0.6667, 0.1667, 0.3313], ["H", 0.8333, 0.5, 0.3313], ["H", 0.0, 0.8333, 0.3313], ["H", 1.0, 0.3333, 0.3313], ["Ga", 0.0056, 0.5003, 0.0072], ["Ga", 0.1661, 0.8279, 0.9995], ["Ga", 0.0077, 0.0024, 0.9999], ["Ga", 0.1723, 0.3362, 0.998], ["Ga", 0.3486, 0.6705, 0.9971], ["Ga", 0.3397, 0.1686, 0.0081], ["Ga", 0.4999, 0.4952, 0.999], ["Ga", 0.6813, 0.833, 0.9956], ["Ga", 0.5019, 0.0034, 0.9966], ["Ga", 0.6846, 0.3363, 0.9952], ["Ga", 0.8365, 0.669, 0.0085], ["Ga", 0.8288, 0.152, 0.999], ["N", 0.1763, 0.6662, 0.0127], ["N", 0.3319, 0.996, 0.0134], ["N", 0.173, 0.1726, 0.014], ["N", 0.337, 0.5013, 0.0128], ["N", 0.5114, 0.8388, 0.0109], ["N", 0.5121, 0.3336, 0.0123], ["N", 0.6659, 0.6621, 0.0135], ["N", 0.8402, 0.9954, 0.0138], ["N", 0.67, 0.1665, 0.0123], ["N", 0.839, 0.502, 0.0145], ["N", 0.005, 0.8342, 0.0143], ["N", 0.9989, 0.3285, 0.0122], ["Ga", 0.1705, 0.6684, 0.0542], ["Ga", 0.3343, 0.998, 0.0543], ["Ga", 0.1658, 0.1678, 0.0546], ["Ga", 0.3335, 0.5006, 0.0531], ["Ga", 0.5025, 0.8348, 0.052], ["Ga", 0.5042, 0.3361, 0.0539], ["Ga", 0.6641, 0.6672, 0.0543], ["Ga", 0.833, 0.9986, 0.0535], ["Ga", 0.6667, 0.1663, 0.0526], ["Ga", 0.832, 0.4979, 0.0555], ["Ga", 0.0025, 0.8358, 0.0549], ["Ga", 0.9993, 0.3298, 0.0539], ["N", 0.0, 0.5, 0.067], ["N", 0.1667, 0.8333, 0.067], ["N", 0.0, 0.0, 0.067], ["N", 0.1667, 0.3333, 0.067], ["N", 0.3333, 0.6667, 0.067], ["N", 0.3333, 0.1667, 0.067], ["N", 0.5, 0.5, 0.067], ["N", 0.6667, 0.8333, 0.067], ["N", 0.5, 0.0, 0.067], ["N", 0.6667, 0.3333, 0.067], ["N", 0.8333, 0.6667, 0.067], ["N", 0.8333, 0.1667, 0.067], ["Ga", 0.0, 0.5, 0.1075], ["Ga", 0.1667, 0.8333, 0.1075], ["Ga", 0.0, 0.0, 0.1075], ["Ga", 0.1667, 0.3333, 0.1075], ["Ga", 0.3333, 0.6667, 0.1075], ["Ga", 0.3333, 0.1667, 0.1075], ["Ga", 0.5, 0.5, 0.1075], ["Ga", 0.6667, 0.8333, 0.1075], ["Ga", 0.5, 0.0, 0.1075], ["Ga", 0.6667, 0.3333, 0.1075], ["Ga", 0.8333, 0.6667, 0.1075], ["Ga", 0.8333, 0.1667, 0.1075], ["N", 0.1667, 0.6667, 0.1207], ["N", 0.3333, 1.0, 0.1207], ["N", 0.1667, 0.1667, 0.1207], ["N", 0.3333, 0.5, 0.1207], ["N", 0.5, 0.8333, 0.1207], ["N", 0.5, 0.3333, 0.1207], ["N", 0.6667, 0.6667, 0.1207], ["N", 0.8333, 1.0, 0.1207], ["N", 0.6667, 0.1667, 0.1207], ["N", 0.8333, 0.5, 0.1207], ["N", 0.0, 0.8333, 0.1207], ["N", 1.0, 0.3333, 0.1207], ["Ga", 0.1667, 0.6667, 0.1613], ["Ga", 0.3333, 1.0, 0.1613], ["Ga", 0.1667, 0.1667, 0.1613], ["Ga", 0.3333, 0.5, 0.1613], ["Ga", 0.5, 0.8333, 0.1613], ["Ga", 0.5, 0.3333, 0.1613], ["Ga", 0.6667, 0.6667, 0.1613], ["Ga", 0.8333, 1.0, 0.1613], ["Ga", 0.6667, 0.1667, 0.1613], ["Ga", 0.8333, 0.5, 0.1613], ["Ga", 0.0, 0.8333, 0.1613], ["Ga", 1.0, 0.3333, 0.1613], ["N", 0.0, 0.5, 0.1745], ["N", 0.1667, 0.8333, 0.1745], ["N", 0.0, 0.0, 0.1745], ["N", 0.1667, 0.3333, 0.1745], ["N", 0.3333, 0.6667, 0.1745], ["N", 0.3333, 0.1667, 0.1745], ["N", 0.5, 0.5, 0.1745], ["N", 0.6667, 0.8333, 0.1745], ["N", 0.5, 0.0, 0.1745], ["N", 0.6667, 0.3333, 0.1745], ["N", 0.8333, 0.6667, 0.1745], ["N", 0.8333, 0.1667, 0.1745], ["Ga", 0.0, 0.5, 0.215], ["Ga", 0.1667, 0.8333, 0.215], ["Ga", 0.0, 0.0, 0.215], ["Ga", 0.1667, 0.3333, 0.215], ["Ga", 0.3333, 0.6667, 0.215], ["Ga", 0.3333, 0.1667, 0.215], ["Ga", 0.5, 0.5, 0.215], ["Ga", 0.6667, 0.8333, 0.215], ["Ga", 0.5, 0.0, 0.215], ["Ga", 0.6667, 0.3333, 0.215], ["Ga", 0.8333, 0.6667, 0.215], ["Ga", 0.8333, 0.1667, 0.215], ["N", 0.1667, 0.6667, 0.2282], ["N", 0.3333, 1.0, 0.2282], ["N", 0.1667, 0.1667, 0.2282], ["N", 0.3333, 0.5, 0.2282], ["N", 0.5, 0.8333, 0.2282], ["N", 0.5, 0.3333, 0.2282], ["N", 0.6667, 0.6667, 0.2282], ["N", 0.8333, 1.0, 0.2282], ["N", 0.6667, 0.1667, 0.2282], ["N", 0.8333, 0.5, 0.2282], ["N", 0.0, 0.8333, 0.2282], ["N", 1.0, 0.3333, 0.2282], ["H", 0.3333, 1.0, 0.2494], ["H", 0.1667, 0.1667, 0.2494], ["H", 0.3333, 0.5, 0.2494], ["H", 0.5, 0.8333, 0.2494], ["H", 0.6667, 0.6667, 0.2494], ["H", 0.6667, 0.1667, 0.2494], ["H", 0.8333, 0.5, 0.2494], ["H", 0.0, 0.8333, 0.2494], ["H", 1.0, 0.3333, 0.2494], ["Y", 0.5894, 0.6395, 0.6904], ["Zr", 0.5832, 0.902, 0.802], ["Zr", 0.3626, 0.5196, 0.8368], ["O", 0.8121, 0.7198, 0.6668], ["Y", 0.5766, 0.8882, 0.935], ["O", 0.6465, 0.804, 0.6188], ["Y", 0.4654, 0.5986, 0.7658], ["Y", 0.1974, 0.7761, 0.7605], ["Y", 0.7177, 0.9815, 0.712], ["Zr", 0.1444, 0.0356, 0.7479], ["O", 0.1637, 0.3525, 0.9608], ["O", 0.0631, 0.38, 0.7028], ["O", 0.1655, 0.8616, 0.6215], ["O", 0.2801, 0.6535, 0.7383], ["O", 0.5581, 0.6065, 0.9101], ["N", 0.9404, 0.2038, 0.9068], ["Y", 0.9197, 0.2793, 0.6437], ["O", 0.4092, 0.2129, 0.9228], ["O", 0.1414, 0.0555, 0.79], ["O", 0.8905, 0.7903, 0.8451], ["O", 0.6073, 0.9999, 0.8476], ["O", 0.2213, 0.2278, 0.7297], ["O", 0.2206, 0.2586, 0.6721], ["N", 0.0922, 0.9693, 0.6926], ["Zr", 0.2176, 0.5925, 0.7007], ["O", 0.3534, 0.5538, 0.6798], ["Y", 0.7991, 0.827, 0.7616], ["N", 0.382, 0.9071, 0.7939], ["Y", 0.019, 0.1048, 0.8181], ["O", 0.9376, 0.0635, 0.7361], ["O", 0.1155, 0.0545, 0.9066], ["O", 0.7976, 0.1151, 0.6179], ["O", 0.8648, 0.7504, 0.9056], ["Y", 0.4866, 0.835, 0.6414], ["Y", 0.2827, 0.9387, 0.6969], ["O", 0.5487, 0.5342, 0.8484], ["Y", 0.3098, 0.2155, 0.8824], ["O", 0.2318, 0.8934, 0.9047], ["Y", 0.8186, 0.9205, 0.6476], ["N", 0.0866, 0.6551, 0.7979], ["O", 0.1504, 0.8094, 0.9624], ["Y", 0.057, 0.8766, 0.8772], ["N", 0.4443, 0.7087, 0.8179], ["Y", 0.3989, 0.309, 0.7017], ["N", 0.8845, 0.1073, 0.6769], ["N", 0.1768, 0.5318, 0.8417], ["O", 0.7667, 0.7901, 0.7166], ["Y", 0.5357, 0.2147, 0.6409], ["O", 0.4969, 0.4909, 0.9617], ["O", 0.8221, 0.9718, 0.7988], ["Y", 0.6533, 0.2178, 0.8323], ["Y", 0.0852, 0.3929, 0.8801], ["Y", 0.522, 0.1, 0.7632], ["N", 0.6777, 0.6283, 0.7833], ["Y", 0.2287, 0.7237, 0.93], ["O", 0.4919, 0.5056, 0.7268], ["Y", 0.8528, 0.3668, 0.7067], ["O", 0.017, 0.2733, 0.7947], ["N", 0.3505, 0.2326, 0.6203], ["N", 0.7437, 0.3685, 0.9576], ["N", 0.7842, 0.4498, 0.8199], ["N", 0.3131, 0.0092, 0.7403], ["Y", 0.89, 0.6727, 0.808], ["O", 0.6646, 0.3962, 0.6139], ["Y", 0.3289, 0.4296, 0.6406], ["Y", 0.7862, 0.5218, 0.6477], ["O", 0.8356, 0.1246, 0.9617], ["Y", 0.3447, 0.5012, 0.9317], ["O", 0.2341, 0.8657, 0.8484], ["Zr", 0.7725, 0.1021, 0.8816], ["O", 0.4474, 0.16, 0.8555], ["O", 0.7378, 0.9166, 0.897], ["N", 0.1297, 0.5084, 0.9184], ["Y", 0.9172, 0.0097, 0.9312], ["O", 0.4174, 0.7894, 0.9042], ["N", 0.4801, 0.022, 0.9585], ["O", 0.683, 0.1263, 0.795], ["O", 0.6181, 0.8457, 0.6761], ["O", 0.0606, 0.0188, 0.964], ["N", 0.7206, 0.822, 0.9581], ["Zr", 0.5786, 0.201, 0.9361], ["O", 0.9662, 0.505, 0.6215], ["Y", 0.2281, 0.0161, 0.9406], ["N", 0.7609, 0.3307, 0.6664], ["Y", 0.8479, 0.1477, 0.7675], ["O", 0.4923, 0.2161, 0.7975], ["Y", 0.5737, 0.4391, 0.8093], ["O", 0.3911, 0.1281, 0.6755], ["N", 0.0396, 0.6405, 0.693], ["Y", 0.3028, 0.0524, 0.8188], ["Zr", 0.0584, 0.1852, 0.7005], ["O", 0.9941, 0.9926, 0.6195], ["N", 0.7203, 0.1804, 0.7332], ["O", 0.3165, 0.7828, 0.675], ["O", 0.284, 0.3949, 0.8795], ["Y", 0.6995, 0.718, 0.875], ["Y", 0.9608, 0.3358, 0.9433], ["O", 0.1239, 0.3289, 0.6209], ["Y", 0.1497, 0.6824, 0.6412], ["N", 0.3141, 0.6439, 0.6228], ["Y", 0.9836, 0.4283, 0.8159], ["O", 0.5431, 0.4478, 0.6663], ["Zr", 0.9459, 0.7759, 0.7042], ["N", 0.6094, 0.8672, 0.7599], ["O", 0.3679, 0.4326, 0.8011], ["N", 0.623, 0.1075, 0.9045], ["N", 0.0045, 0.8152, 0.7477], ["O", 0.1577, 0.0855, 0.849], ["Y", 0.4268, 0.9549, 0.8781], ["O", 0.4944, 0.0172, 0.6206], ["Y", 0.703, 0.6279, 0.94], ["Y", 0.1816, 0.0658, 0.6447], ["Zr", 0.2587, 0.7324, 0.8229], ["O", 0.8773, 0.2602, 0.8507], ["O", 0.3722, 0.6864, 0.9587]]}, "structure_after_r2scan": {"lattice_angstrom": [[9.567, 5.524, 0.0], [-9.567, 5.524, 0.0], [0.0, 0.0, 48.319]], "sites_fractional": [["Ga", 0.9946, 0.4975, 0.5819], ["Ga", 0.1664, 0.8402, 0.5817], ["Ga", 0.9929, 0.0002, 0.5818], ["Ga", 0.1523, 0.326, 0.583], ["Ga", 0.3301, 0.6631, 0.5842], ["Ga", 0.3301, 0.1751, 0.5827], ["Ga", 0.494, 0.4932, 0.5745], ["Ga", 0.6617, 0.8346, 0.5816], ["Ga", 0.4948, 0.0045, 0.5826], ["Ga", 0.6647, 0.3399, 0.5794], ["Ga", 0.8309, 0.6663, 0.5731], ["Ga", 0.8223, 0.159, 0.5805], ["N", 0.1627, 0.6675, 0.5692], ["N", 0.3298, 0.0055, 0.568], ["N", 0.1583, 0.1653, 0.5677], ["N", 0.326, 0.4944, 0.5682], ["N", 0.4948, 0.8346, 0.5686], ["N", 0.4973, 0.3316, 0.565], ["N", 0.6615, 0.6651, 0.5672], ["N", 0.8275, 0.9951, 0.5668], ["N", 0.6607, 0.1697, 0.5676], ["N", 0.8343, 0.5018, 0.5659], ["N", 0.9973, 0.835, 0.5674], ["N", 0.991, 0.3312, 0.5678], ["Ga", 0.1664, 0.667, 0.5283], ["Ga", 0.3338, 0.0014, 0.5279], ["Ga", 0.166, 0.167, 0.5278], ["Ga", 0.3298, 0.4991, 0.5271], ["Ga", 0.4986, 0.834, 0.5282], ["Ga", 0.4991, 0.3311, 0.5256], ["Ga", 0.6654, 0.6679, 0.5257], ["Ga", 0.8333, 0.9997, 0.5271], ["Ga", 0.6654, 0.166, 0.5274], ["Ga", 0.8342, 0.4983, 0.5258], ["Ga", 0.0026, 0.8364, 0.5265], ["Ga", 0.9989, 0.3328, 0.5276], ["N", 0.0, 0.5, 0.5137], ["N", 0.1667, 0.8333, 0.5137], ["N", 0.0, 0.0, 0.5137], ["N", 0.1667, 0.3333, 0.5137], ["N", 0.3333, 0.6667, 0.5137], ["N", 0.3333, 0.1667, 0.5137], ["N", 0.5, 0.5, 0.5137], ["N", 0.6667, 0.8333, 0.5137], ["N", 0.5, 0.0, 0.5137], ["N", 0.6667, 0.3333, 0.5137], ["N", 0.8333, 0.6667, 0.5137], ["N", 0.8333, 0.1667, 0.5137], ["Ga", 0.0, 0.5, 0.4732], ["Ga", 0.1667, 0.8333, 0.4732], ["Ga", 0.0, 0.0, 0.4732], ["Ga", 0.1667, 0.3333, 0.4732], ["Ga", 0.3333, 0.6667, 0.4732], ["Ga", 0.3333, 0.1667, 0.4732], ["Ga", 0.5, 0.5, 0.4732], ["Ga", 0.6667, 0.8333, 0.4732], ["Ga", 0.5, 0.0, 0.4732], ["Ga", 0.6667, 0.3333, 0.4732], ["Ga", 0.8333, 0.6667, 0.4732], ["Ga", 0.8333, 0.1667, 0.4732], ["N", 0.1667, 0.6667, 0.4599], ["N", 0.3333, 1.0, 0.4599], ["N", 0.1667, 0.1667, 0.4599], ["N", 0.3333, 0.5, 0.4599], ["N", 0.5, 0.8333, 0.4599], ["N", 0.5, 0.3333, 0.4599], ["N", 0.6667, 0.6667, 0.4599], ["N", 0.8333, 1.0, 0.4599], ["N", 0.6667, 0.1667, 0.4599], ["N", 0.8333, 0.5, 0.4599], ["N", 0.0, 0.8333, 0.4599], ["N", 1.0, 0.3333, 0.4599], ["Ga", 0.1667, 0.6667, 0.4194], ["Ga", 0.3333, 1.0, 0.4194], ["Ga", 0.1667, 0.1667, 0.4194], ["Ga", 0.3333, 0.5, 0.4194], ["Ga", 0.5, 0.8333, 0.4194], ["Ga", 0.5, 0.3333, 0.4194], ["Ga", 0.6667, 0.6667, 0.4194], ["Ga", 0.8333, 1.0, 0.4194], ["Ga", 0.6667, 0.1667, 0.4194], ["Ga", 0.8333, 0.5, 0.4194], ["Ga", 0.0, 0.8333, 0.4194], ["Ga", 1.0, 0.3333, 0.4194], ["N", 0.0, 0.5, 0.4062], ["N", 0.1667, 0.8333, 0.4062], ["N", 0.0, 0.0, 0.4062], ["N", 0.1667, 0.3333, 0.4062], ["N", 0.3333, 0.6667, 0.4062], ["N", 0.3333, 0.1667, 0.4062], ["N", 0.5, 0.5, 0.4062], ["N", 0.6667, 0.8333, 0.4062], ["N", 0.5, 0.0, 0.4062], ["N", 0.6667, 0.3333, 0.4062], ["N", 0.8333, 0.6667, 0.4062], ["N", 0.8333, 0.1667, 0.4062], ["Ga", 0.0, 0.5, 0.3657], ["Ga", 0.1667, 0.8333, 0.3657], ["Ga", 0.0, 0.0, 0.3657], ["Ga", 0.1667, 0.3333, 0.3657], ["Ga", 0.3333, 0.6667, 0.3657], ["Ga", 0.3333, 0.1667, 0.3657], ["Ga", 0.5, 0.5, 0.3657], ["Ga", 0.6667, 0.8333, 0.3657], ["Ga", 0.5, 0.0, 0.3657], ["Ga", 0.6667, 0.3333, 0.3657], ["Ga", 0.8333, 0.6667, 0.3657], ["Ga", 0.8333, 0.1667, 0.3657], ["N", 0.1667, 0.6667, 0.3524], ["N", 0.3333, 1.0, 0.3524], ["N", 0.1667, 0.1667, 0.3524], ["N", 0.3333, 0.5, 0.3524], ["N", 0.5, 0.8333, 0.3524], ["N", 0.5, 0.3333, 0.3524], ["N", 0.6667, 0.6667, 0.3524], ["N", 0.8333, 1.0, 0.3524], ["N", 0.6667, 0.1667, 0.3524], ["N", 0.8333, 0.5, 0.3524], ["N", 0.0, 0.8333, 0.3524], ["N", 1.0, 0.3333, 0.3524], ["H", 0.3333, 1.0, 0.3313], ["H", 0.1667, 0.1667, 0.3313], ["H", 0.3333, 0.5, 0.3313], ["H", 0.5, 0.8333, 0.3313], ["H", 0.6667, 0.6667, 0.3313], ["H", 0.6667, 0.1667, 0.3313], ["H", 0.8333, 0.5, 0.3313], ["H", 0.0, 0.8333, 0.3313], ["H", 1.0, 0.3333, 0.3313], ["Ga", 0.0044, 0.5007, 0.0063], ["Ga", 0.1664, 0.8285, 0.9994], ["Ga", 0.0087, 0.0034, 0.9998], ["Ga", 0.1727, 0.337, 0.9982], ["Ga", 0.349, 0.6709, 0.9973], ["Ga", 0.3386, 0.1682, 0.0074], ["Ga", 0.5, 0.4955, 0.9986], ["Ga", 0.6831, 0.8321, 0.9957], ["Ga", 0.5012, 0.0042, 0.997], ["Ga", 0.6835, 0.3372, 0.9953], ["Ga", 0.8364, 0.6708, 0.0068], ["Ga", 0.8277, 0.1516, 0.999], ["N", 0.1761, 0.6661, 0.0127], ["N", 0.3312, 0.9961, 0.0137], ["N", 0.1732, 0.1736, 0.0143], ["N", 0.3379, 0.5019, 0.0129], ["N", 0.5122, 0.8395, 0.0111], ["N", 0.5108, 0.3334, 0.0124], ["N", 0.6653, 0.6612, 0.0138], ["N", 0.8414, 0.9964, 0.0139], ["N", 0.67, 0.1674, 0.0126], ["N", 0.8389, 0.5038, 0.0144], ["N", 0.0051, 0.8347, 0.0142], ["N", 0.9985, 0.329, 0.0122], ["Ga", 0.1704, 0.6681, 0.0538], ["Ga", 0.334, 0.9981, 0.0542], ["Ga", 0.1659, 0.1679, 0.0543], ["Ga", 0.3338, 0.5008, 0.0529], ["Ga", 0.5028, 0.8351, 0.0517], ["Ga", 0.504, 0.336, 0.0535], ["Ga", 0.6643, 0.6669, 0.054], ["Ga", 0.8332, 0.9987, 0.0533], ["Ga", 0.6667, 0.1664, 0.0525], ["Ga", 0.8321, 0.4987, 0.055], ["Ga", 0.002, 0.8354, 0.0544], ["Ga", 0.9992, 0.33, 0.0535], ["N", 0.0, 0.5, 0.067], ["N", 0.1667, 0.8333, 0.067], ["N", 0.0, 0.0, 0.067], ["N", 0.1667, 0.3333, 0.067], ["N", 0.3333, 0.6667, 0.067], ["N", 0.3333, 0.1667, 0.067], ["N", 0.5, 0.5, 0.067], ["N", 0.6667, 0.8333, 0.067], ["N", 0.5, 0.0, 0.067], ["N", 0.6667, 0.3333, 0.067], ["N", 0.8333, 0.6667, 0.067], ["N", 0.8333, 0.1667, 0.067], ["Ga", 0.0, 0.5, 0.1075], ["Ga", 0.1667, 0.8333, 0.1075], ["Ga", 0.0, 0.0, 0.1075], ["Ga", 0.1667, 0.3333, 0.1075], ["Ga", 0.3333, 0.6667, 0.1075], ["Ga", 0.3333, 0.1667, 0.1075], ["Ga", 0.5, 0.5, 0.1075], ["Ga", 0.6667, 0.8333, 0.1075], ["Ga", 0.5, 0.0, 0.1075], ["Ga", 0.6667, 0.3333, 0.1075], ["Ga", 0.8333, 0.6667, 0.1075], ["Ga", 0.8333, 0.1667, 0.1075], ["N", 0.1667, 0.6667, 0.1207], ["N", 0.3333, 1.0, 0.1207], ["N", 0.1667, 0.1667, 0.1207], ["N", 0.3333, 0.5, 0.1207], ["N", 0.5, 0.8333, 0.1207], ["N", 0.5, 0.3333, 0.1207], ["N", 0.6667, 0.6667, 0.1207], ["N", 0.8333, 1.0, 0.1207], ["N", 0.6667, 0.1667, 0.1207], ["N", 0.8333, 0.5, 0.1207], ["N", 0.0, 0.8333, 0.1207], ["N", 1.0, 0.3333, 0.1207], ["Ga", 0.1667, 0.6667, 0.1613], ["Ga", 0.3333, 1.0, 0.1613], ["Ga", 0.1667, 0.1667, 0.1613], ["Ga", 0.3333, 0.5, 0.1613], ["Ga", 0.5, 0.8333, 0.1613], ["Ga", 0.5, 0.3333, 0.1613], ["Ga", 0.6667, 0.6667, 0.1613], ["Ga", 0.8333, 1.0, 0.1613], ["Ga", 0.6667, 0.1667, 0.1613], ["Ga", 0.8333, 0.5, 0.1613], ["Ga", 0.0, 0.8333, 0.1613], ["Ga", 1.0, 0.3333, 0.1613], ["N", 0.0, 0.5, 0.1745], ["N", 0.1667, 0.8333, 0.1745], ["N", 0.0, 0.0, 0.1745], ["N", 0.1667, 0.3333, 0.1745], ["N", 0.3333, 0.6667, 0.1745], ["N", 0.3333, 0.1667, 0.1745], ["N", 0.5, 0.5, 0.1745], ["N", 0.6667, 0.8333, 0.1745], ["N", 0.5, 0.0, 0.1745], ["N", 0.6667, 0.3333, 0.1745], ["N", 0.8333, 0.6667, 0.1745], ["N", 0.8333, 0.1667, 0.1745], ["Ga", 0.0, 0.5, 0.215], ["Ga", 0.1667, 0.8333, 0.215], ["Ga", 0.0, 0.0, 0.215], ["Ga", 0.1667, 0.3333, 0.215], ["Ga", 0.3333, 0.6667, 0.215], ["Ga", 0.3333, 0.1667, 0.215], ["Ga", 0.5, 0.5, 0.215], ["Ga", 0.6667, 0.8333, 0.215], ["Ga", 0.5, 0.0, 0.215], ["Ga", 0.6667, 0.3333, 0.215], ["Ga", 0.8333, 0.6667, 0.215], ["Ga", 0.8333, 0.1667, 0.215], ["N", 0.1667, 0.6667, 0.2282], ["N", 0.3333, 1.0, 0.2282], ["N", 0.1667, 0.1667, 0.2282], ["N", 0.3333, 0.5, 0.2282], ["N", 0.5, 0.8333, 0.2282], ["N", 0.5, 0.3333, 0.2282], ["N", 0.6667, 0.6667, 0.2282], ["N", 0.8333, 1.0, 0.2282], ["N", 0.6667, 0.1667, 0.2282], ["N", 0.8333, 0.5, 0.2282], ["N", 0.0, 0.8333, 0.2282], ["N", 1.0, 0.3333, 0.2282], ["H", 0.3333, 1.0, 0.2494], ["H", 0.1667, 0.1667, 0.2494], ["H", 0.3333, 0.5, 0.2494], ["H", 0.5, 0.8333, 0.2494], ["H", 0.6667, 0.6667, 0.2494], ["H", 0.6667, 0.1667, 0.2494], ["H", 0.8333, 0.5, 0.2494], ["H", 0.0, 0.8333, 0.2494], ["H", 1.0, 0.3333, 0.2494], ["Y", 0.5749, 0.6075, 0.6903], ["Zr", 0.571, 0.8734, 0.7974], ["Zr", 0.3662, 0.5142, 0.8386], ["O", 0.7927, 0.6903, 0.666], ["Y", 0.5817, 0.8902, 0.936], ["O", 0.6515, 0.8078, 0.6188], ["Y", 0.4733, 0.5598, 0.7656], ["Y", 0.1903, 0.7646, 0.7613], ["Y", 0.7019, 0.9475, 0.7135], ["Zr", 0.1333, 0.0202, 0.7486], ["O", 0.1647, 0.3538, 0.9612], ["O", 0.0465, 0.3584, 0.6983], ["O", 0.1605, 0.8534, 0.62], ["O", 0.2435, 0.64, 0.7347], ["O", 0.5584, 0.6099, 0.9102], ["N", 0.9446, 0.2036, 0.9082], ["Y", 0.9197, 0.263, 0.645], ["O", 0.4096, 0.2108, 0.9224], ["O", 0.1241, 0.0163, 0.7909], ["O", 0.8964, 0.8149, 0.8432], ["O", 0.612, 0.9991, 0.8515], ["O", 0.2, 0.211, 0.73], ["O", 0.2058, 0.2353, 0.6716], ["N", 0.0695, 0.9535, 0.6889], ["Zr", 0.198, 0.5725, 0.6977], ["O", 0.3431, 0.5361, 0.6806], ["Y", 0.795, 0.7967, 0.761], ["N", 0.3776, 0.891, 0.7925], ["Y", 0.9937, 0.051, 0.8207], ["O", 0.9236, 0.0325, 0.7364], ["O", 0.1151, 0.0493, 0.9065], ["O", 0.7931, 0.1192, 0.6169], ["O", 0.8617, 0.7413, 0.9035], ["Y", 0.4909, 0.8353, 0.6422], ["Y", 0.263, 0.9152, 0.697], ["O", 0.5534, 0.5288, 0.8511], ["Y", 0.3124, 0.2126, 0.8822], ["O", 0.2319, 0.8896, 0.9048], ["Y", 0.8145, 0.895, 0.65], ["N", 0.0827, 0.6394, 0.7981], ["O", 0.1483, 0.8072, 0.9625], ["Y", 0.0583, 0.8721, 0.8775], ["N", 0.4494, 0.7084, 0.8227], ["Y", 0.3803, 0.2729, 0.703], ["N", 0.864, 0.0833, 0.6776], ["N", 0.1778, 0.5208, 0.8417], ["O", 0.7566, 0.7579, 0.7163], ["Y", 0.5331, 0.2164, 0.6425], ["O", 0.4977, 0.4881, 0.9614], ["O", 0.8059, 0.9432, 0.7954], ["Y", 0.6546, 0.1982, 0.8316], ["Y", 0.0856, 0.3888, 0.8808], ["Y", 0.5173, 0.0928, 0.7629], ["N", 0.6828, 0.5994, 0.7843], ["Y", 0.2314, 0.723, 0.9306], ["O", 0.4908, 0.4684, 0.7266], ["Y", 0.8345, 0.3275, 0.7063], ["O", 0.0052, 0.237, 0.7988], ["N", 0.3474, 0.2287, 0.6196], ["N", 0.7429, 0.3727, 0.958], ["N", 0.7885, 0.4363, 0.8224], ["N", 0.3123, 0.0163, 0.7384], ["Y", 0.8893, 0.6545, 0.8102], ["O", 0.6679, 0.399, 0.6147], ["Y", 0.323, 0.4099, 0.6421], ["Y", 0.8098, 0.5131, 0.6483], ["O", 0.8286, 0.1205, 0.9619], ["Y", 0.3454, 0.501, 0.9311], ["O", 0.2338, 0.8562, 0.8484], ["Zr", 0.773, 0.1021, 0.8833], ["O", 0.4502, 0.1544, 0.8554], ["O", 0.7408, 0.9173, 0.8992], ["N", 0.1288, 0.5082, 0.9186], ["Y", 0.9217, 0.0111, 0.9316], ["O", 0.4214, 0.7897, 0.9057], ["N", 0.4753, 0.0229, 0.9592], ["O", 0.674, 0.0977, 0.794], ["O", 0.6095, 0.8183, 0.6766], ["O", 0.0692, 0.0255, 0.9644], ["N", 0.7279, 0.8173, 0.9589], ["Zr", 0.5788, 0.2018, 0.9367], ["O", 0.9703, 0.4965, 0.6206], ["Y", 0.2307, 0.014, 0.9403], ["N", 0.7511, 0.3111, 0.666], ["Y", 0.85, 0.129, 0.7684], ["O", 0.4933, 0.2052, 0.7981], ["Y", 0.5765, 0.4231, 0.8138], ["O", 0.3718, 0.0987, 0.6739], ["N", 0.0236, 0.6253, 0.6855], ["Y", 0.3023, 0.0427, 0.8192], ["Zr", 0.0424, 0.1505, 0.6991], ["O", 0.9855, 0.9821, 0.6196], ["N", 0.7087, 0.1467, 0.7337], ["O", 0.3113, 0.7724, 0.6742], ["O", 0.2875, 0.3941, 0.8815], ["Y", 0.6972, 0.7215, 0.875], ["Y", 0.9636, 0.3361, 0.9436], ["O", 0.1211, 0.3225, 0.6205], ["Y", 0.1554, 0.6778, 0.6391], ["N", 0.3234, 0.6427, 0.6224], ["Y", 0.9859, 0.4109, 0.8166], ["O", 0.5143, 0.4105, 0.6673], ["Zr", 0.9352, 0.7553, 0.7019], ["N", 0.5847, 0.8051, 0.7583], ["O", 0.3749, 0.4238, 0.8034], ["N", 0.6234, 0.104, 0.9068], ["N", 0.0078, 0.801, 0.7441], ["O", 0.1625, 0.0786, 0.8495], ["Y", 0.4299, 0.9516, 0.8788], ["O", 0.4892, 0.0144, 0.6208], ["Y", 0.7028, 0.6216, 0.9391], ["Y", 0.179, 0.0507, 0.6433], ["Zr", 0.2576, 0.7214, 0.8234], ["O", 0.8772, 0.2546, 0.8524], ["O", 0.3745, 0.6862, 0.9593]]}, "definitions": "The barrier for holes is the channel's valence edge less the insulator's, and that for electrons is the insulator's conduction edge less the channel's. By our own rule, the glass's valence edge passes over one filled level for every 20 anions, which in oxides usually puts it 0.2 to 0.7 eV under the highest, and with nitrogen can put it further. Its conduction edge passes over up to as many empty levels that are spread over fewer than ten atoms.", "run_times": ["r²SCAN and HSE06 on the channel's crystal (4 atoms): 11 s on 16 vCPUs (Intel Xeon).", "melt, quench and vibrations of the glass with PET-MAD, 6 runs (98 atoms): 1,436 to 1,898 s each on 4 vCPUs (AMD EPYC).", "r²SCAN relaxation of the glass in the DFT code, 6 runs (98 atoms): 156 to 462 s each on 16 vCPUs (AMD EPYC, Intel Xeon).", "levels of the glass in the DFT code, once with HSE06 and twice with dielectric-dependent PBE0, 6 runs (98 atoms): 207 to 1,014 s each on 16 vCPUs (AMD EPYC).", "melt and quench of the insulator on the channel with PET-MAD, 10 runs (283 atoms): 673 to 2,018 s each on 16 vCPUs (AMD EPYC, Intel Xeon).", "r²SCAN relaxation of the stack in the DFT code, 10 runs (373 atoms): 338 to 889 s each on 16 vCPUs (AMD EPYC, Intel Xeon)."]}